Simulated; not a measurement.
{"formula": "LaRhIrGa2", "space_group": "I-4m2", "property": "orbital make-up of the electronic states", "method": {"name": "r²SCAN, with Löwdin's projections of the states", "program": "our DFT code", "known_error": "In our tests on 61 crystals, our DFT code and VASP agreed within 0.05 eV on a centre and 1 point on a share nine times in ten, but another choice of orbitals often changes a share by 10 to 60% of itself, and typically moves a centre by 0.1 eV, or by 0.3 for an early metal's d and 0.7 for a metal's p."}, "notes": ["Our DFT code projects the states on free atoms' orbitals, made orthogonal by Löwdin's method, and our own script averages over energy, so counts and shares are approximate.", "A shell's centre is the mean energy of the middle 80% of its filled states, over all its element's atoms, and its marks are the means around their 10% and 90% points. Its count includes its share of the bonds, so a formally empty shell has one too.", "Energies are from the Fermi level, and states are counted down to −12 eV, or −17 for La 5d, Ga 4s and Ga 4p. A shell may have gaps between its marks, so its centre is a mean and needn't be a level. Weight in a distant band can pull a mark far out, and the centre too.", "Densities of states are of both spins, and are converged to about 5%, except beside narrow peaks and in dips. Those at the Fermi level are averaged over about 0.1 eV, so beside a steep edge they take in its tail.", "The rest of the states lies in shells that aren't named, such as most elements' outer s, or in no orbital, as between the atoms. Most metals' empty p shells aren't projected on, so their neighbours' counts and shares take in part of that weight.", "The d shell of La is wide enough to take in part of the neighbours' states, so its weight in the filled states and at the Fermi level can be too high.", "The f shell of La is empty in the free atom, so its count is mixed in from other states, and its weight in the filled states and at the Fermi level depends much on the projection.", "These states are calculated without spin–orbit coupling, which would split Ir 5d."], "structure": {"cell": {"a": 4.311, "c": 10.13}, "sites": [["La", "2a", 0, 0, 0], ["Rh", "2c", 0, 0.5, 0.25], ["Ir", "2d", 0, 0.5, 0.75], ["Ga", "4e", 0, 0, 0.3689]], "relaxed_in": "r²SCAN", "starting_structure": "a calculated one from the Alexandria database"}, "values": {"filled_shells": {"La 5d": {"electrons_per_atom": 2.0, "centre_eV": -2.77, "lower_mark_eV": -7.0, "upper_mark_eV": -0.3}, "La 4f": {"electrons_per_atom": 0.2, "centre_eV": -1.98, "lower_mark_eV": -4.6, "upper_mark_eV": -0.3}, "Rh 4d": {"electrons_per_atom": 8.3, "centre_eV": -2.52, "lower_mark_eV": -4.4, "upper_mark_eV": -1.3}, "Ir 5d": {"electrons_per_atom": 8.0, "centre_eV": -2.69, "lower_mark_eV": -4.6, "upper_mark_eV": -1.3}, "Ga 4s": {"electrons_per_atom": 1.1, "centre_eV": -7.08, "lower_mark_eV": -8.5, "upper_mark_eV": -2.8}, "Ga 4p": {"electrons_per_atom": 2.1, "centre_eV": -3.02, "lower_mark_eV": -6.0, "upper_mark_eV": -0.7}}, "states_at_the_fermi_level_per_eV_per_atom": 0.42, "mean_states_per_eV_per_atom_in_ranges_from_the_fermi_level": {"−1.5 to 0 eV": 0.61, "−0.3 to 0 eV": 0.48, "0 to 0.3 eV": 0.43, "0 to 1.5 eV": 0.58}, "shares_at_the_fermi_level_percent": {"La 5d": 32, "Ga 4p": 29, "Ir 5d": 13, "Rh 4d": 11, "Ga 4s": 5, "La 4f": 3, "the rest": 8}, "states_at_the_fermi_level_per_eV_per_atom_of_its_element": {"La 5d": 0.68, "La 4f": 0.073, "Rh 4d": 0.22, "Ir 5d": 0.27, "Ga 4s": 0.049, "Ga 4p": 0.31}}, "ground_state": {"method": "r²SCAN", "program": "our DFT code", "energy_above_hull_meV_per_atom": 0, "magnetic_order": "none"}, "notes_on_the_results": {"notes": ["Within 1.5 eV of the Fermi level the density of states, per eV and atom and averaged over about 0.1 eV, is highest (1.34) at −1.40 eV. Within 1.5 eV of the Fermi level it is lowest (0.24) at −0.65 eV."]}, "run_times": {"this_property": ["Our DFT code, r²SCAN single point with density of states (5 atoms, 9×9×9 k-mesh, 17×17×17 k-mesh for the density of states): 63 s on 4 vCPUs (AMD EPYC)."]}}